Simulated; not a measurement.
{"formula": "PmYCl3", "space_group": "C2/m", "property": "band gap", "method": {"name": "HSE06, without phonons or spin–orbit coupling", "program": "our DFT code", "known_error": "In our tests on six semiconductors with 4f electrons in the core, HSE06's gap was narrower than the measured one, mostly an edge of absorption, by 0.35 eV on average and by up to 0.6."}, "notes": ["HSE06's band edges were sought on its k-mesh, at points where the ground state's bands lie at or near their edges, and where its own levels pointed to a narrower gap. So a place that symmetry doesn't fix is usually taken from those bands, and is only rough.", "Real 4f levels can lie within the gap, and absorb light below it.", "Coordinates of k are in the reciprocal axes of the conventional cell.", "The remaining notes are on the crystal's structure and ground state.", "Pm is calculated as trivalent, with its 4f electrons held in the core, so their moment and levels are left out. Its PAW file is pslibrary's, regenerated with an added f projector that was set by agreement with VASP.", "Going by its neighbours Nd and Sm, Pm is probably divalent in salts such as its diiodide, but is held trivalent here. This crystal's salt-forming anions can't take three electrons from each Pm, so it may really hold Pm²⁺, with another gap, volume and energy, or lie above a mixture that does."], "values": {"band_gap_eV": 1.13, "gap_type": "indirect", "valence_top_at": "near k = (0, 0.22, 0)", "conduction_bottom_at": "near k = (0.78, 0.42, 0.02)", "least_direct_gap_eV": 1.24, "least_direct_gap_at": "zone-boundary point k = (1, 0, −0.5)"}, "structure": {"cell": {"a": 15.119, "b": 3.873, "c": 10.255, "beta": 117.4}, "sites": [["Pm", "4i", 0.1389, 0, 0.2941], ["Y", "4i", 0.4099, 0, 0.0519], ["Cl", "4i", 0.0541, 0, 0.7402], ["Cl", "4i", 0.2292, 0, 0.1133], ["Cl", "4i", 0.3461, 0, 0.4868]], "relaxed_in": "r²SCAN+rVV10", "starting_structure": "a calculated one from the Alexandria database"}, "ground_state": {"method": "r²SCAN+rVV10", "program": "our DFT code", "energy_above_hull_meV_per_atom": 2, "band_gap_eV": 0.73, "magnetic_order_without_4f_moments": "none"}, "run_times": {"this_property": ["Our DFT code, HSE06 single point with band energies (10 atoms, 81 k-points, bands at 11 k-points): 5.5 min on 16 vCPUs (Intel Xeon)."]}}